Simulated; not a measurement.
{"formula": "BaPd2GaSn", "space_group": "P4/nmm", "property": "relaxed structure and formation energy", "method": {"name": "r²SCAN", "program": "dft", "known_error": "On alloys and other crystals with few anions or none in our tests, it missed measured formation enthalpies by 0.05 eV per atom and volumes by 1.5% on average. Its competing phases and elements may have used any of our builds. Put on one zero, their energies agreed within 0.13 meV per atom in nine of ten, but about one magnetic run in fifty ended in another state."}, "notes": ["A learned potential took the relaxation's first steps, and DFT finished it. No distortion of lower symmetry was looked for, except any that an order of spins or orbitals brings, so the crystal may be unstable against one.", "The values with spin–orbit coupling rest on a further run, with no atom moved. All the others leave it out.", "The hull is built from a list of measured and predicted phases of these elements, in the same method. Most of those were relaxed by a learned potential and then loosely by DFT, which in a few left the potential's cell as it was.", "In our tests the cohesive energies of 22 transition metals missed by 0.4 eV per atom on average, and a compound carries its elements' errors in proportion.", "The states at the Fermi level are averaged over about 0.1 eV.", "A label such as Pd1 counts that element's sites, in the structure's order.", "Our list of phases has no other structure of this formula, so none was compared.", "r²SCAN puts grey tin, the reference for Sn, about 0.1 eV per atom too far below white tin, the metal (against the real difference in Mehl et al., arXiv:2010.07168). So a metal's formation energy can be about 0.1 eV too high for each Sn atom, as our fit to measured intermetallics also finds, with a wide scatter. That changes its energy above the hull only where elemental Sn is a competing phase."], "structure": {"origin_choice": 2, "cell": {"a": 4.685, "c": 10.502}, "sites": [["Ba", "2c", 0.25, 0.25, 0.2553], ["Pd", "2a", 0.75, 0.25, 0], ["Pd", "2c", 0.25, 0.25, 0.607], ["Ga", "2b", 0.75, 0.25, 0.5], ["Sn", "2c", 0.25, 0.25, 0.8744]], "relaxed_in": "r²SCAN", "before_relaxation": {"source": "a calculated one from the Open Quantum Materials Database", "space_group": "P4/nmm", "origin_choice": 2, "cell": {"a": 4.716, "c": 10.646}, "sites": [["Ba", "2c", 0.25, 0.25, 0.2555], ["Pd", "2a", 0.75, 0.25, 0], ["Pd", "2c", 0.25, 0.25, 0.6094], ["Ga", "2b", 0.75, 0.25, 0.5], ["Sn", "2c", 0.25, 0.25, 0.8745]]}}, "values": {"formation_energy_eV_per_atom": -0.707, "energy_above_hull_meV_per_atom": 58, "cohesive_energy_eV_per_atom": 3.97, "band_gap_eV": 0.0, "states_at_fermi_level_per_eV_per_atom": 0.61, "unenhanced_sommerfeld_coefficient_mJ_per_K2_per_mol_of_atoms": 1.45, "density_g_per_cm3": 7.76, "volume_Å3_per_atom": 23.05, "magnetic_order": "none", "formation_energy_with_spin_orbit_eV_per_atom": -0.704, "band_gap_with_spin_orbit_eV": 0.0, "states_at_fermi_level_with_spin_orbit_per_eV_per_atom": 0.62, "dimensions_of_bonding": 3, "is_polar": false, "nearest_neighbours_Å": {"Pd–Ga": 2.6, "Pd–Sn": 2.69, "Ba–Ga": 3.48}, "neighbours": {"Ba": "4 Ga at 3.48 Å, 9 Pd (4 at 3.56, 4 at 3.61 and 1 at 3.69 Å) and 4 Sn at 3.58 Å [1 more Sn at 4.00 Å]", "Pd1": "4 Sn at 2.69 Å, 4 Pd at 3.31 Å and 4 Ba at 3.56 Å", "Pd2": "4 Ga at 2.60 Å, 1 Sn at 2.81 Å and 5 Ba (4 at 3.61 and 1 at 3.69 Å)", "Ga": "4 Pd at 2.60 Å, 4 Ga at 3.31 Å and 4 Ba at 3.48 Å", "Sn": "5 Pd (4 at 2.69 and 1 at 2.81 Å) and 4 Ba at 3.58 Å [1 more Ba at 4.00 Å]"}, "lowest_mixture_of_other_formulas": [{"formula": "BaPd3Ga2", "space_group": "Imma", "share_of_atoms": 0.6, "formation_energy_eV_per_atom": -0.776, "structure_is_from": "our own calculations"}, {"formula": "BaPdSn2", "space_group": "Cmcm", "share_of_atoms": 0.4, "formation_energy_eV_per_atom": -0.748, "structure_is_by_analogy": true}], "energy_above_that_mixture_meV_per_atom": 58}, "notes_on_the_results": {"notes": ["The formation energy is relative to bcc Ba, fcc Pd (ferromagnetic in r²SCAN, unlike the real metal; the moments lower that metal by about 10 meV per Pd atom), α-Ga and grey Sn.", "No lower state came from starting with parallel spins."]}, "run_times": {"relaxation_and_ground_state": ["The learned potential PET-MAD, first guess at the structure, which DFT may not use (10 atoms): 13 s on 4 vCPUs (Intel Xeon).", "r²SCAN single point, 5 runs (10 atoms): from 16 s (144 k-points, light settings) to 36 s (144 k-points, spin-polarised, light settings) on 4 vCPUs (Intel Xeon), summing to 2.3 min.", "r²SCAN relaxation (10 atoms, 192 k-points, 5 steps): 9 s on 16 vCPUs (AMD EPYC).", "r²SCAN single point with band energies (10 atoms, 196 k-points, bands at 121 k-points): 9 s on 16 vCPUs (AMD EPYC).", "r²SCAN single point with density of states (10 atoms, 72 k-points, 576-point k-mesh for the density of states): 31 s on 4 vCPUs (Intel Xeon).", "r²SCAN+SOC single point with density of states (10 atoms, 72 k-points, 576-point k-mesh for the density of states): 21 s on 16 vCPUs (AMD EPYC).", "Together these used 23 vCPU-minutes."]}}